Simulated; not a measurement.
{"formula": "WNi6Au", "space_group": "P4/mmm", "property": "relaxed structure and formation energy", "method": {"name": "r²SCAN", "program": "dft", "known_error": "On magnetic metals in our tests, it missed measured formation enthalpies by 0.08 eV per atom and volumes by 2% on average. Its competing phases and elements may have used any of our builds. Put on one zero, their energies agreed within 0.13 meV per atom in nine of ten, but about one magnetic run in fifty ended in another state."}, "notes": ["A learned potential took the relaxation's first steps, and DFT finished it. No distortion of lower symmetry was looked for, except any that an order of spins or orbitals brings, so the crystal may be unstable against one.", "The hull is built from a list of measured and predicted phases of these elements, in the same method. Most of those were relaxed by a learned potential and then loosely by DFT, which in a few left the potential's cell as it was.", "In our tests the cohesive energies of 22 transition metals missed by 0.4 eV per atom on average, and a compound carries its elements' errors in proportion.", "The states at the Fermi level are averaged over about 0.1 eV.", "A label such as Ni1 counts that element's sites, in the structure's order.", "The formation energy is relative to bcc W, ferromagnetic fcc Ni and fcc Au.", "Our list of phases has no other structure of this formula, so none was compared."], "caution": "Some of these results are doubtful; see the notes after them.", "values": {"formation_energy_eV_per_atom": -0.001, "energy_above_hull_meV_per_atom": 37, "cohesive_energy_eV_per_atom": 4.91, "band_gap_eV": 0.0, "states_at_fermi_level_per_eV_per_atom": 0.38, "unenhanced_sommerfeld_coefficient_mJ_per_K2_per_mol_of_atoms": 0.89, "density_g_per_cm3": 12.79, "volume_Å3_per_atom": 11.9, "magnetic_order": "antiferromagnetic", "kind_of_order_is_decided_in_this_method": false, "net_moment_μB_per_formula_unit": 0.0, "dimensions_of_bonding": 3, "is_polar": false, "nearest_neighbours_Å": {"Ni–Ni": 2.5, "W–Ni": 2.5, "Ni–Au": 2.56}, "neighbours": {"W": "12 Ni (8 at 2.50 and 4 at 2.56 Å) [cuboctahedron]", "Ni1": "8 Ni at 2.50 Å and 4 W at 2.56 Å [cuboctahedron]", "Ni2": "4 Au at 2.56 Å and 8 Ni at 2.63 Å [cuboctahedron]", "Ni3": "2 W at 2.50 Å, 8 Ni (2 at 2.50, 4 at 2.56 and 2 at 2.63 Å) and 2 Au at 2.63 Å [cuboctahedron]", "Au": "12 Ni (4 at 2.56 and 8 at 2.63 Å) [cuboctahedron]"}, "shortest_distances_of_other_pairs_Å": {"W–Au": 3.62, "W–W": 3.62, "Au–Au": 3.62}, "lowest_mixture_of_other_formulas": [{"formula": "WNi4", "space_group": "I4/m", "share_of_atoms": 0.625, "formation_energy_eV_per_atom": -0.061, "structure_is_from": "the Materials Project"}, {"formula": "Ni", "share_of_atoms": 0.25}, {"formula": "Au", "share_of_atoms": 0.125}], "energy_above_that_mixture_meV_per_atom": 37}, "structure": {"cell": {"a": 3.624, "c": 7.247}, "sites": [["W", "1a", 0, 0, 0], ["Ni", "1c", 0.5, 0.5, 0], ["Ni", "1d", 0.5, 0.5, 0.5], ["Ni", "4i", 0, 0.5, 0.237], ["Au", "1b", 0, 0, 0.5]], "relaxed_in": "r²SCAN", "before_relaxation": {"source": "a guess, made by putting other elements into a known structure and scaling its cell", "space_group": "P4/mmm", "cell": {"a": 3.652, "c": 7.163}, "sites": [["W", "1a", 0, 0, 0], ["Ni", "1c", 0.5, 0.5, 0], ["Ni", "1d", 0.5, 0.5, 0.5], ["Ni", "4i", 0, 0.5, 0.2502], ["Au", "1b", 0, 0, 0.5]]}}, "notes_on_the_results": {"notes": ["The magnetic order is undecided, since the lowest states are too close to rank with confidence. DFT often gives a metal weak moments that the real one lacks, so this one's may not be real.", "Its bands and formation energy have no values with spin–orbit coupling, since the further runs for that didn't find the crystal's magnetic state again. Those runs have no gap, with the coupling or without it."]}, "run_times": {"relaxation_and_ground_state": ["The learned potential PET-OMat, first guess at the structure, which DFT may not use (8 atoms): 8 s on 4 vCPUs (Intel Xeon).", "r²SCAN single point, 15 runs: from 8 s (8 atoms, 384 k-points, light settings) to 40 s (16 atoms, 196 k-points, spin-polarised, light settings) on 4 vCPUs (AMD EPYC), summing to 5.8 min.", "r²SCAN single point, 3 runs (16 atoms, spin-polarised): from 18 s to 25 s (both of those: 490 k-points) on 16 vCPUs (AMD EPYC), summing to 66 s.", "r²SCAN relaxation (8 atoms, 384 k-points, 6 steps): 17 s on 4 vCPUs (AMD EPYC).", "r²SCAN relaxation (16 atoms, 490 k-points, spin-polarised, 4 steps): 30 s on 16 vCPUs (AMD EPYC).", "r²SCAN single point (16 atoms, 192 k-points, spin-polarised, light settings): 40 s on 16 vCPUs (AMD EPYC).", "r²SCAN single point with band energies (16 atoms, 490 k-points, bands at 138 k-points, spin-polarised): 41 s on 16 vCPUs (AMD EPYC).", "r²SCAN single point with density of states, 2 runs (16 atoms, 108 k-points, 864-point k-mesh for the density of states, spin-polarised): 20 to 23 s each on 16 vCPUs (AMD EPYC).", "r²SCAN+SOC single point with density of states (16 atoms, 108 k-points, 864-point k-mesh for the density of states): 85 s on 16 vCPUs (AMD EPYC).", "Together these used 1.8 vCPU-hours."]}}